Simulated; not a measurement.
{"formula": "MnAu2", "space_group": "I4/mmm", "property": "Bader charges", "method": {"name": "r²SCAN, with Bader's analysis of the density", "program": "our DFT code", "known_error": "In our tests on over 100 crystals, our DFT code's and VASP's mean charges of an element differed by 0.01 e in the median, and by about 0.3 e at most, in perchlorates, where our DFT code's match a calculation with all the electrons."}, "notes": ["A Bader charge is not an oxidation state: in a salt it's usually smaller, and in an alloy it also counts how the atoms share the space.", "Our own script averages the atoms' charges, and gives any maximum of the density on a bond between two like atoms of a non-metal or metalloid to those atoms.", "Electrons between the atoms, as in an electride, count as an atom's unless the density has a maximum there.", "The values leave out spin–orbit coupling.", "The remaining notes are on the crystal's structure and ground state.", "r²SCAN can give a metal moments that are too large, or that the real one lacks, and can choose the wrong order.", "r²SCAN's large moments on Mn made several metals' volumes over 5% too large in our tests."], "caution": "The crystal's structure or ground state is in some doubt; see the notes after the results.", "structure": {"cell": {"a": 3.387, "c": 8.754}, "sites": [["Mn", "2a", 0, 0, 0], ["Au", "4e", 0, 0, 0.3396]], "relaxed_in": "r²SCAN", "starting_structure": "a calculated one from the Materials Project"}, "values": {"mean_charges_e": {"Mn": 1.05, "Au": -0.52}, "mean_basin_volumes_Å3": {"Mn": 10.9, "Au": 19.7}}, "ground_state": {"method": "r²SCAN", "program": "our DFT code", "energy_above_hull_meV_per_atom": 0, "magnetic_order": "ferromagnetic", "kind_of_order_is_decided_in_this_method": false}, "notes_on_the_results": {"notes": ["The remaining notes are on the crystal's structure and ground state.", "The magnetic order is undecided, since the lowest states are too close to rank with confidence."]}, "run_times": {"this_property": ["Our DFT code, r²SCAN single point with Bader charges (3 atoms, 4,608 k-points, spin-polarised): 62 s on 4 vCPUs (Intel Xeon)."]}}